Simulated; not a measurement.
{"formula": "BaNiGa6", "space_group": "P4/mmm", "property": "plasma frequency and Fermi velocity", "method": {"name": "r²SCAN", "program": "The DFT code and BoltzTraP2 26.3.1", "known_error": "In our tests on 28 metals, its plasma frequencies missed the measured ones by 13% in the median and were mostly too high, most of all in the magnets Fe and FeSn, at 1.7 and 2.6 times the measured."}, "notes": ["BoltzTraP2 interpolated the bands from 324 irreducible k-points. The sums over the Fermi surface are at 300 K, without spin–orbit coupling. The plasma frequency is Drude's, unscreened. All electrons are taken to have one mean free path λ, which isn't calculated. Correlations that make electrons heavier are left out."], "values": {"plasma_frequency_eV": 5.1, "rms_fermi_velocity_1e5_m_per_s": 8.59, "resistivity_times_mean_free_path_1e-16_ohm_m2": 16.7, "lowest_plasma_frequency_eV": 3.38, "highest_plasma_frequency_eV": 5.77, "resistivity_times_mean_free_path_along_best_axis_1e-16_ohm_m2": 13.2, "resistivity_times_mean_free_path_along_worst_axis_1e-16_ohm_m2": 35.9}, "structure": {"cell": {"a": 4.354, "c": 8.075}, "sites": [["Ba", "1a", 0, 0, 0], ["Ni", "1b", 0, 0, 0.5], ["Ga", "2h", 0.5, 0.5, 0.1597], ["Ga", "4i", 0, 0.5, 0.3417]], "relaxed_in": "r²SCAN", "starting_structure": "a calculated one from the Open Quantum Materials Database"}, "ground_state": {"method": "r²SCAN", "program": "dft", "energy_above_hull_meV_per_atom": 44, "magnetic_order": "none"}, "notes_on_the_results": {"notes": ["The plasma frequency is 5.77 eV in the ab plane and 3.38 along c, with a root mean square of 5.10. On their own k-mesh, these sums have 0.26 states per eV and atom at the Fermi level.", "The resistivity times λ is 13.2 × 10⁻¹⁶ Ω m² in the ab plane and 35.9 along c, with a harmonic mean of 16.7."]}, "run_times": {"this_property": ["r²SCAN single point with band energies, 2 runs (8 atoms, 294 k-points): 15 s (bands at 60 k-points) and 16 s (bands at 140 k-points) on 4 vCPUs (AMD EPYC).", "r²SCAN single point with band energies, 3 runs (8 atoms, 294 k-points): from 9 s to 11 s (both of those: bands at 320 k-points) on 16 vCPUs (AMD EPYC), summing to 30 s.", "BoltzTraP2, band interpolation and Boltzmann transport, 3 runs (8 atoms, 4 bands): from 5 s (60 irreducible k-points) to 8 s (324 irreducible k-points) on 4 vCPUs (AMD EPYC), summing to 18 s.", "Together these used 11 vCPU-minutes."]}}